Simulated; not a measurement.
{"formula": "VNiRhZn", "space_group": "P4mm", "property": "magnetic ordering temperature, exchange couplings and magnons", "method": {"name": "r²SCAN linear response, with a classical Monte Carlo", "program": "The DFT code and UppASD 6.0.2"}, "notes": ["The spins are turned slightly, with all the electrons free to relax, and the energy is mapped on E = −Σ J e·e over pairs of unit vectors, so a positive J favours parallel spins.", "The Curie–Weiss temperature is much rougher than an ordering temperature, and can have the wrong sign where couplings compete.", "A coupling's neighbours are the number of such pairs that an atom of its first site has, on average.", "The remaining notes are on the crystal's structure and ground state.", "r²SCAN can give a metal moments that are too large, or that the real one lacks, and can choose the wrong order."], "caution": "Some of these results are doubtful; see the notes after them.", "structure": {"cell": {"a": 2.929, "c": 5.95}, "sites": [["V", "1a", 0, 0, 0], ["Ni", "1b", 0.5, 0.5, 0.2452], ["Rh", "1b", 0.5, 0.5, 0.7528], ["Zn", "1a", 0, 0, 0.4782]], "relaxed_in": "r²SCAN", "starting_structure": "a calculated one from the Alexandria database"}, "values": {"curie_temperature_K": 453, "mean_field_temperature_K": 628, "curie_weiss_temperature_K": 628, "model_keeps_the_order": true, "magnon_bandwidth_meV": 249, "mean_spins_with_what_they_induce_μB": {"V": 2.08}, "chief_couplings": [{"pair": "V–V", "distance_Å": 2.93, "neighbours": 4, "J_meV": 28.7}, {"pair": "V–V", "distance_Å": 4.14, "neighbours": 4, "J_meV": 8.2}, {"pair": "V–V", "distance_Å": 5.86, "neighbours": 4, "J_meV": -2.1}, {"pair": "V–V", "distance_Å": 6.55, "neighbours": 8, "J_meV": -0.8}, {"pair": "V–V", "distance_Å": 6.63, "neighbours": 8, "J_meV": 3.0}, {"pair": "V–V", "distance_Å": 7.25, "neighbours": 8, "J_meV": 1.1}]}, "ground_state": {"method": "r²SCAN", "program": "dft", "energy_above_hull_meV_per_atom": 53, "magnetic_order": "ferromagnetic", "kind_of_order_is_decided_in_this_method": false}, "notes_on_the_results": {"notes": ["In this calculation it is a metal. The moments on Ni (0.69 μB) and Rh (0.17 μB) count as induced, and not as spins. Induced moments are by Hirshfeld's partitioning.", "All of one atom's couplings add up to: V +162 meV. The model fades them out between 12 and 24 Å, and each sum is of the faded ones, though the chief couplings are given whole.", "In the model this order is stable against every small turn, so no spiral, canting or other order lies lower.", "The magnons are from linear spin-wave theory without anisotropy, and the stiffness D of ħω = Dq² is 387 meV Å², the geometric mean of three principal values that run from 310 to 620. That is an exchange stiffness A of 6.3 pJ/m. But the long waves depend too much on distant couplings for that to be given as a value. The higher magnons would be broadened by the electrons' spin flips.", "The response is on a k-mesh of 1,728 points, with a smearing of 0.1 eV.", "A metal's distant couplings converge slowly. In our test on 142 metals of up to 16 atoms, by the force theorem, a k-mesh 1.5 times as fine, with the couplings faded out by 36 Å, changed the mean-field temperature by a median 1%. It changed those stiffnesses and magnon speeds that we would give as values by a median 3%, and one in ten by over 14%, and it reversed the order's stability against small turns in 9 of the metals.", "The remaining notes are on the crystal's structure and ground state.", "The crystal's relaxation moved far from the starting structure.", "The magnetic order is undecided, since the lowest states are too close to rank with confidence."]}, "run_times": {"this_property": ["r²SCAN single point (4 atoms, 294 k-points, spin-polarised, light settings): 6 s on 4 vCPUs (AMD EPYC).", "r²SCAN single point with exchange couplings (4 atoms, 1,728 k-points, spin-polarised): 12 min on 4 vCPUs (Intel Xeon).", "UppASD, classical Heisenberg Monte Carlo temperature scan with the model's ground state and spin waves (1 spin and 562 couplings per cell, supercells of some thousands of spins): 7.5 min on 2 vCPUs (AMD EPYC).", "Together these used 64 vCPU-minutes."]}}